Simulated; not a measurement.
{"property": "migration barrier of a dopant or an impurity", "host": "WS2", "host_structure": "bulk 2H", "guest": "Mo", "defect": "interstitial Mo", "charge": 0, "unpaired_electrons": 0, "choice_of_charge": "A rough first look in r²SCAN tried the charges +4, +3, +2, +1 and 0, and set aside +4, for which it had no lowest form that held its carriers. This one was taken as the lowest of the rest over part of the gap. It needn't be the stable one at a given Fermi level.", "definition": "The highest point of the lowest path that was found on which the guest can travel without end in at least one direction, counted from the defect's lowest form (a form is a relaxed local minimum), at a fixed charge and spin. As for diffusion in equilibrium, the path needn't pass through that form, though a guest that starts there has to get out of it first. The guest may take a host atom's site while that atom stays beside it (within 3.3 Å for the lowest form, unless the path has a lower one, and about 4.7 Å on the way, or 0.3 Å more in the larger cell). It leaves out the energy to form the defect, and any trapping at others.", "method": "Plane-wave PAW DFT in our DFT code, on the host's measured lattice (Schutte et al., 1987, doi:10.1016/0022-4596(87)90057-0), with the supercell fixed and all atoms free, but for one far atom in each layer, whose two coordinates along the layer were fixed to keep the layers in register. Forms were relaxed from many starts and joined by climbing-image elastic bands, in r²SCAN at 420 eV, in 72 sites with one mean-value k-point. The search then went on from its low forms and hops in 192 sites with one mean-value k-point. In all it took 306 relaxations and 200 bands in r²SCAN. r²SCAN's barrier is from single points on the deciding structures, at 520 eV with 2×2×2 k-points. HSE06's adds to each of those the change from r²SCAN to HSE06 in the 72-site cell, where both relaxed the forms and the bands. HSE06 had no search of its own. The barrier has no spin polarisation. Single points at 420 eV, with the searches' k-points, then tested the lowest form and the highest saddle against r²SCAN's triplet and, if that lay under 2.5 eV above, against a start with opposite spins. Warnings about magnetism can come from those. There is no zero-point, thermal, spin–orbit or added dispersion term.", "known_errors": "Against measured barriers of interstitials, r²SCAN missed 13 in covalent semiconductors, mostly silicon, by 0.11 eV on average (at worst 0.75 too low); 5 of H, Li and He in TiO₂, SnO₂ and In₂O₃ by 0.42 eV on average (at worst 1.15 too low); and 10 loosely measured ones, most in nitrides, by 0.43 eV on average (at worst 1.15 too low). HSE06 did about as well. None was of a halogen or in HfO₂, ZrO₂ or Al₂O₃, and a measured barrier can include trapping or be along a harder direction. The search can miss a lower form or path. A second one, with other random starts and twice the effort, moved 3 of 97 barriers by over 0.1 eV. VASP, on the same structures, came within 0.02 eV of 18 r²SCAN barriers of closed-shell defects in hosts with a gap, on average, and 0.11 at worst.", "doubts": ["Some of these results are doubtful; see the notes after them."], "migration_barrier_eV": {"r2SCAN": 0.51, "HSE06": 0.55}, "r2SCAN_barrier_is_for_travel": "within the (0 0 1) plane", "directions": {"about": "These are r²SCAN's as relaxed, and those by extent count from form A. Directions and planes are in the conventional cell, and stand for their equivalents, which together may span more dimensions than one path does. All but the lowest had a lighter search, and so are upper bounds.", "r2SCAN_barriers_by_extent_of_travel_eV": {"within the (0 0 1) plane": 0.47}}, "path": {"about": "Structures and energies here are r²SCAN's as relaxed, before the final single points, and energies count from form A. A letter stands for all of a form's copies by symmetry, and a hop may be taken either way. Up to five of the lowest forms are listed, with those on the path. Other atoms than those named may lie well off their sites.", "forms": {"A": {"r2SCAN_energy_eV": 0.0, "is": "Mo between the sites. Nearest to the guest are 6 S at 2.40 to 2.42 Å."}, "B": {"r2SCAN_energy_eV": 0.16, "is": "Mo between the sites. Nearest to the guest are 4 S at 2.22 to 2.28 Å."}, "C": {"r2SCAN_energy_eV": 0.67, "is": "Mo between the sites. Nearest to the guest are 1 W at 2.22 Å and 3 S at 2.27 Å."}, "D": {"r2SCAN_energy_eV": 1.1, "is": "Mo between the sites. Nearest to the guest are 2 S at 2.28 Å, 1 W at 2.34 Å and 2 S at 2.51 to 2.58 Å."}, "E": {"r2SCAN_energy_eV": 1.42, "is": "Mo between the sites. Nearest to the guest are 2 S at 2.18 to 2.32 Å, 1 W at 2.37 Å and 2 S at 2.53 to 2.69 Å."}}, "hops": [{"hop": 1, "between": ["B", "B"], "largest_moves": "Mo by 1.7 Å", "r2SCAN_energies_along_it_eV": [0.16, 0.18, 0.33, 0.47, 0.36, 0.2, 0.18], "is_the_highest": true, "its_moments_or_occupations_change_on_the_way": true}], "a_sequence_of_hops_that_repeats": [1], "at_the_highest_saddle": "Nearest to the guest are 2 S at 2.20 Å and 4 S at 2.63 to 2.64 Å.", "r2SCAN_top_of_the_lowest_path_found_that_passes_through_A_as_relaxed_eV": 0.6}, "other_spins_with_energies_over_this_lowest_form": [{"unpaired_electrons": 2, "lowest_form_eV": {"r2SCAN": 0.06, "HSE06": 0.04}, "top_of_its_path_eV": {"r2SCAN": 0.54, "HSE06": 0.54}}, {"unpaired_electrons": 4, "lowest_form_eV": {"r2SCAN": 0.12, "HSE06": 0.03}, "top_of_its_path_eV": {"r2SCAN": 0.55, "HSE06": 0.51}}, {"unpaired_electrons": 6, "lowest_form_eV": {"r2SCAN_in_the_smaller_cell": 0.22}, "top_of_its_path_eV": {"r2SCAN_in_the_smaller_cell": 1.08}}], "r2SCAN_as_relaxed_by_sites_in_the_supercell_eV": {"72": 0.57, "192": 0.47, "72, for the larger cell's form and saddle": 0.71}, "structures": {"about": "The cells are the host's measured ones. The atoms are those within 4.5 Å of the guest, in Å from it, as r²SCAN relaxed them. The saddle needn't lie beside the lowest form.", "space_group": "P6_3/mmc (194)", "conventional_cell_ang": [[3.153, 0.0, 0.0], [-1.577, 2.731, 0.0], [0.0, 0.0, 12.323]], "supercell_ang": [[12.612, 0.0, 0.0], [-6.306, 10.922, 0.0], [0.0, 0.0, 24.646]], "lowest_form": ["Mo 0.00 0.00 0.00", "S 1.48 0.85 -1.68", "S -0.01 1.71 1.68", "S 1.49 -0.88 1.68", "S -1.50 0.85 -1.68", "S -0.01 -1.74 -1.68", "S -1.51 -0.88 1.68", "W 1.60 0.92 3.27", "W -0.01 1.85 -3.27", "W 1.60 -0.94 -3.27", "W -1.62 0.92 3.27", "W -0.01 -1.87 3.27", "W -1.62 -0.94 -3.27", "S 3.11 1.79 1.60", "S -0.01 3.59 -1.60", "S 3.11 -1.81 -1.60", "S -3.13 1.79 1.60", "S -3.13 -1.81 -1.60", "S -0.01 -3.61 1.60"], "highest_saddle": ["Mo 0.00 0.00 0.00", "S -1.12 -0.64 -1.78", "S 1.12 0.65 1.78", "S -0.56 -2.14 1.42", "S -2.13 0.59 1.42", "S 0.56 2.15 -1.43", "S 2.14 -0.59 -1.43", "W -0.59 -0.34 3.09", "W 0.59 0.34 -3.10", "S 0.63 -3.26 -1.59", "S -0.62 3.26 1.59", "S 2.52 -2.17 1.59", "S -2.51 2.17 -1.59", "W 2.57 -0.40 3.24", "W -0.94 -2.43 -3.24", "W 0.94 2.43 3.24", "W -2.57 0.40 -3.24", "S -4.07 -0.52 -1.60", "S -2.49 -3.27 -1.60", "S 4.08 0.52 1.60", "S 2.49 3.27 1.60", "W 0.92 -3.11 3.09", "W -2.23 2.35 3.09", "W -0.92 3.11 -3.09", "W 2.24 -2.35 -3.09"]}, "notes_on_the_results": {"doubts": ["r²SCAN's barrier changed by -0.24 eV from the smaller supercell to the larger, so it may not be converged in the cell's size. The larger has twice as many layers but is only 15% wider, so the guest is hardly more dilute along them.", "In r²SCAN, at the lowest form or the saddle, the supercell's whole layers have slid past each other by 0.3 Å, which one atom in a real crystal can't cause, so the real barrier may differ."]}, "warnings_in_any_run_including_those_set_aside": {"cutoff_below_recommended": "The cutoff of 420 eV is below the recommended 500 eV.", "changed_orbitals": "An atom's p, d or f electrons moved to other orbitals or atoms between two SCF runs.", "changed_spin": "The magnetic moment of an atom or the cell changed by 0.3 Bohr magnetons between two SCF runs.", "lost_moment": "An atom or the cell lost its initial magnetic moment.", "neb_electronic_states": "The barrier may be based on energies from two different electronic states.", "neb_end_point": "The last end point has a residual force of 0.261 eV/Å, so the barrier from this end point is underestimated.", "barrier_in_doubt": "The path is highest at an end point, so it has no barrier, to the accuracy of force_tolerance.", "gap_may_close": "At the first end point: The band gap may be spurious or overestimated because this calculation uses exact exchange with too few k-points."}, "run_times": ["a first look at one charge, with several r²SCAN relaxations side by side, in our DFT code (73 atoms): 637 s on 16 vCPUs (AMD EPYC).", "a stretch of the search, which is many r²SCAN relaxations and elastic bands, in our DFT code, 14 runs (73 to 193 atoms): 440 to 13,589 s each on 16 vCPUs (AMD EPYC).", "r²SCAN single point, in our DFT code, 16 runs (73 atoms): 10 to 48 s each on 16 vCPUs (AMD EPYC).", "r²SCAN single point, at the higher cutoff and on the finer mesh, in our DFT code, 11 runs (193 atoms): 236 to 668 s each on 16 vCPUs (AMD EPYC).", "relaxations in r²SCAN and then in HSE06, in our DFT code, 6 runs (73 atoms): 97 to 384 s each on 16 vCPUs (AMD EPYC).", "elastic bands in r²SCAN and then in HSE06, with their ends' relaxations, in our DFT code, 5 runs (73 atoms): 878 to 3,457 s each on 16 vCPUs (AMD EPYC).", "HSE06 single point, in our DFT code, 3 runs (73 atoms): 75 to 193 s each on 16 vCPUs (AMD EPYC).", "r²SCAN single points that test a closed shell against spin-polarised states, in our DFT code (193 atoms): 692 s on 16 vCPUs (AMD EPYC).", "r²SCAN and HSE06 single points that test a closed shell against spin-polarised states, in our DFT code, 2 runs (73 atoms): 683 to 766 s each on 16 vCPUs (AMD EPYC).", "a stretch of the search, which is many r²SCAN relaxations and elastic bands, in our DFT code, 4 runs (193 atoms): 4,327 to 6,931 s each on 32 vCPUs (AMD EPYC)."]}